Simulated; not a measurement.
{"formula": "ZrMn3", "space_group": "P1", "property": "orbital make-up of the electronic states", "method": {"name": "r²SCAN, with Löwdin's projections of the states", "program": "our DFT code", "known_error": "In our tests on 61 crystals, our DFT code and VASP agreed within 0.05 eV on a centre and 1 point on a share nine times in ten, but another choice of orbitals often changes a share by 10 to 60% of itself, and typically moves a centre by 0.1 eV, or by 0.3 for an early metal's d and 0.7 for a metal's p."}, "notes": ["Our DFT code projects the states on free atoms' orbitals, made orthogonal by Löwdin's method, and our own script averages over energy, so counts and shares are approximate.", "A shell's centre is the mean energy of the middle 80% of its filled states, over all its element's atoms, and its marks are the means around their 10% and 90% points. Its count includes its share of the bonds, so a formally empty shell has one too.", "Energies are from the Fermi level, and states are counted down to −12 eV, or −17 for Zr 4d. A shell may have gaps between its marks, so its centre is a mean and needn't be a level. Weight in a distant band can pull a mark far out, and the centre too.", "Densities of states are of both spins, and are converged to about 5%, except beside narrow peaks and in dips. Those at the Fermi level are averaged over about 0.1 eV, so beside a steep edge they take in its tail.", "The rest of the states lies in shells that aren't named, such as most elements' outer s, or in no orbital, as between the atoms. Most metals' empty p shells aren't projected on, so their neighbours' counts and shares take in part of that weight.", "The remaining notes are on the crystal's structure and ground state.", "A non-collinear magnetic order, of which none was calculated, may be lower.", "r²SCAN can give a metal moments that are too large, or that the real one lacks, and can choose the wrong order.", "r²SCAN's large moments on Mn made several metals' volumes over 5% too large in our tests."], "structure": {"cell": {"a": 5.15, "b": 5.162, "c": 8.348, "alpha": 88.87, "beta": 89.97, "gamma": 60.14}, "sites": [["Zr", "1a", 0, 0, 0], ["Zr", "1a", 0.0169, 0.9814, 0.3792], ["Zr", "1a", 0.6584, 0.6847, 0.8592], ["Mn", "1a", 0.0053, 0.4875, 0.1821], ["Mn", "1a", 0.1571, 0.1829, 0.6818], ["Mn", "1a", 0.1802, 0.654, 0.6893], ["Mn", "1a", 0.3455, 0.3236, 0.9424], ["Mn", "1a", 0.3473, 0.3276, 0.4302], ["Mn", "1a", 0.5078, 0.9812, 0.1889], ["Mn", "1a", 0.5202, 0.4992, 0.1843], ["Mn", "1a", 0.6842, 0.663, 0.492], ["Mn", "1a", 0.694, 0.155, 0.6812]], "relaxed_in": "r²SCAN", "starting_structure": "a calculated one from the Alexandria database"}, "values": {"filled_shells": {"Zr 4d": {"electrons_per_atom": 3.3, "centre_eV": -1.82, "lower_mark_eV": -4.2, "upper_mark_eV": -0.3}, "Mn 3d": {"electrons_per_atom": 5.6, "centre_eV": -2.93, "lower_mark_eV": -4.1, "upper_mark_eV": -0.9}}, "states_at_the_fermi_level_per_eV_per_atom": 0.79, "mean_states_per_eV_per_atom_in_ranges_from_the_fermi_level": {"−1.5 to 0 eV": 0.91, "−0.3 to 0 eV": 0.87, "0 to 0.3 eV": 0.91, "0 to 1.5 eV": 1.12}, "shares_at_the_fermi_level_percent": {"Mn 3d": 56, "Zr 4d": 27, "the rest": 17}, "states_at_the_fermi_level_per_eV_per_atom_of_its_element": {"Zr 4d": 0.87, "Mn 3d": 0.59}}, "ground_state": {"method": "r²SCAN", "program": "our DFT code", "energy_above_hull_meV_per_atom": 47, "magnetic_order": "antiferromagnetic"}, "notes_on_the_results": {"notes": ["Within 1.5 eV of the Fermi level the density of states, per eV and atom and averaged over about 0.1 eV, is highest (1.31) at +1.35 eV. Within 1.5 eV of the Fermi level it is lowest (0.68) at the lower end of that range.", "The remaining notes are on the crystal's structure and ground state.", "The crystal's relaxation began in space group P3m1 with 12 atoms in the primitive cell, and didn't keep that symmetry."]}, "run_times": {"this_property": ["Our DFT code, r²SCAN single point with density of states (24 atoms, 175 k-points, 936-point k-mesh for the density of states, spin-polarised): 21 min on 16 vCPUs (Intel Xeon)."]}}